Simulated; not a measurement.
{"formula": "CaIn2As2O7", "space_group": "R32", "property": "piezoelectric response", "method": {"name": "r²SCAN, from the Berry phases and stresses of strained cells, the Born charges and the vibrations at Γ, at 0 K", "program": "dft", "known_error": "In our tests of r²SCAN on three crystals like wurtzite, d₃₃ was 2 to 20% from the measured one, and a soft crystal's coefficients, or those whose electrons' and atoms' parts largely cancel, can be much further off."}, "notes": ["The remaining notes are on the crystal's structure and ground state.", "The gap in r²SCAN is typically 20 to 30% too narrow, by our tests."], "values": {"largest_longitudinal_e_C_per_m2": null, "largest_longitudinal_d_pC_per_N": null, "largest_shear_d_pC_per_N": null, "size_of_hydrostatic_d_pC_per_N": null, "largest_longitudinal_g_mV_m_per_N": null, "largest_thickness_coupling_k2_percent": null, "largest_shear_thickness_coupling_k2_percent": null, "largest_clamped_film_e31f_C_per_m2": null, "largest_harvesting_figure_GPa": null, "e_C_per_m2": null, "d_pC_per_N": null}, "structure": {"cell": {"a": 5.402, "c": 24.955}, "sites": [["Ca", "3a", 0, 0, 0], ["In", "6c", 0, 0, 0.4215], ["As", "6c", 0, 0, 0.2394], ["O", "3b", 0, 0, 0.5], ["O", "18f", -0.0022, 0.2864, 0.2748]], "relaxed_in": "r²SCAN", "starting_structure": "a guess, made by putting other elements into a known structure and scaling its cell"}, "ground_state": {"method": "r²SCAN", "program": "dft", "energy_above_hull_meV_per_atom": 154, "magnetic_order": "none"}, "notes_on_the_results": {"notes": ["No reliable coefficients were found. A vibration at Γ is imaginary, at 51i cm⁻¹, so in r²SCAN the crystal would distort, unless zero-point motion or heat holds it. The response to a strain is given only at a minimum. That vibration's kinetic energy is 96% O. Moving the atoms along the vibration at 51i cm⁻¹ would lower the space group to C2, or further, depending on how its components are combined."]}, "run_times": {"this_property": ["r²SCAN DFPT Γ-point phonons, permittivity and Born charges with their ground state (12 atoms, 49 k-points, further k-points of its own for the field's response): 21 s on 16 vCPUs (AMD EPYC)."]}}